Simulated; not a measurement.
{"subject": "A step of wet etching: the Ge–Ge bond of Ge(OGeH₃)(GeH₃)₂–GeH₃, attacked in water by H₂O₂, as an oxidant, with 3 further water molecules", "context": "The cluster is a free molecule that stands for one site of germanium under its native oxide, with no lattice to hold it. The etchant is met in peroxide baths. Clusters and etchants are crossed systematically, so this needn't be a workable etch, and one step's rate isn't a film's etch rate.", "cluster_smiles": "[GeH3][O][Ge:1]([GeH3])([GeH3])[GeH3:2]", "etchant_smiles": "[OH:3][OH:4]", "numbered_atoms": "1 is the centre, 2 leaves it, and 3 or an atom like it attacks, and parts from 4. Protons on N, O, S and halogens are free to move, so the names are of the starting forms.", "total_charge": 0, "method": {"search": "A learned potential (OrbMol-v2), with a correction for the solvent that we fitted to DFT, searched at random for the complexes, intermediates and saddles, with protons passing directly or by way of the other molecules. It kept only paths on which the named etchant breaks the named bond, though a water may bind the centre too, and which leave the cluster's other bonds whole. So an attack by another of the molecules, on another bond or on a capping group may be faster. Most of that search ran on a quicker network that we taught to copy the potential, which then refined the lowest. A further search sought only a 1,2-shift, in which the oxidant's O binds one end of the bond, and the other end moves on to it as the oxidant splits. All structures are closed shells, so no path by way of radicals, or of the solid's own electrons and holes, was searched.", "structures_and_vibrations": "B3LYP-D4 in PySCF, in a C-PCM continuum of water with SMD's radii (but at least 2 Å for metals), then converged the lowest candidates, followed each saddle downhill to both its ends by relaxations in short steps, and gave the vibrations, by differences of its forces. Its basis is def2-SVP on H to F, and def2-TZVP on heavier atoms without the main groups' f functions, with diffuse functions on N, chalcogens and halogens. Every structure, vibration and energy here is from DFT or beyond. ", "energies": "Final energies are single points by PySCF, in the def2-TZVPD basis with density fitting, in SMD's continuum of water at 25 °C, with SMD18's radii for Br and I and at least 2 Å for each metal. Elements past Kr have def2's scalar-relativistic core potentials, and there is no other relativity, no spin–orbit coupling and no counterpoise correction. The second continuum is C-PCM, with 1.2 times the van der Waals radii (1.32 Å for H, and at least 2.4 Å for metals) and no surface tensions. The values in a vacuum are on the same structures. There most ions with two or more negative charges don't bind their last electrons, which only the basis holds in.", "charges_and_bond_orders": "Charges, Wiberg's bond orders (both in intrinsic atomic orbitals) and frontier levels are ωB97M-V's in SMD. Atoms are numbered by their lines in that point's own structure, and angles are in degrees.", "free_energies": "A free energy adds to each method's energy the zero-point and thermal terms of a rigid rotor and harmonic oscillator, with Grimme's free-rotor entropy for soft modes, at 1 mol/L. Each state is the lowest arrangement that was found for it, with no symmetry number or entropy of conformers, so values are for one bond. Changes of conformer and of hydrogen bonds, the moves of protons away from an intermediate's centre or within the reactants' and products' complexes, and a metal's uptake of water are all taken to be fast.", "barriers_and_rates": "The barrier is the largest rise in free energy along the path, from the separate reactants, their complex, or any intermediate that is reached before that rise's top. B3LYP-D4, with estimated thermal terms, judges which minima off the path are so reached. But where such a minimum seemed deep enough to raise the barrier, and its way in lay within about 30 kJ/mol of that top, ωB97M-V at 25 °C settles it for all methods. Every method's barrier is along the path that is lowest by ωB97M-V, which needn't be its own lowest. Rates are Eyring's, with no tunnelling or recrossing. The continuum is that of pure water at 25 °C at every temperature, which is a rough stand-in for a hot or concentrated bath, and its own entropy is counted in the energy. Bringing molecules together costs a gas's entropy here, so a barrier from the separate reactants probably grows too fast with temperature, by roughly 15 kJ/mol in 100 K, and these rates give no reliable activation energy."}, "known_errors": "These calculations missed their check against measurements, in every method. On 31 measured rates of molecules in water, ωB97M-V's barriers are 13 kJ/mol (17%) off on average, which is over a hundredfold in rate. It orders 49 of 53 clearly different pairs of molecules' rates rightly, but its differences are about as far off as the measured ones are large. Against 19 etch rates of Si, Ge and their compounds, each taken as one site's barrier, it's 27 kJ/mol (30%) off, and orders only 16 of 21 clear pairs rightly, so it doesn't predict selectivities. Its 22 activation energies are 30 kJ/mol (51%) too low on average. No molecule tested an oxidation, fluoride's attack on Si, or any bond of Si or Ge but Si–O, and nothing tested HfO₂, ZrO₂, a low-k film or any III–V compound but AlN. For bonds of Ge, ωB97M-V rightly makes SiGe slower than Si in TMAH, but with a barrier 40 kJ/mol (46%) too high. That of Ge in H₂O₂ is 57 (83%) too high, which wrongly makes it slower than Si there, though it really etches far faster. In our oxidations by peroxides, ωB97M-V is on average 14 kJ/mol (about 12% of the barrier) above CCSD(T) at 100 highest saddles whose O–O is over 1.7 Å, by up to 49, but on average level with it at 292 shorter ones. So a barrier with a long O–O is probably too high, and its choice between two mechanisms with unlike O–O lengths is unreliable. The products' complex is the lowest oxidised form that was found, which may lie further steps beyond the last saddle. In our own tests, three new searches in place of the one, with an earlier and less thorough way of following them up, moved 102 barriers by 4 kJ/mol (6%) on average, 13 of them by over 10, and by at most 26. Converging and vibrating the structures again in a triple-zeta basis on every atom moved 21 smaller cases' barriers by 1.2 kJ/mol (1.4%) on average, and by at most 4. The forces leave out the grid's response. Adding it, on a finer grid, moved 34 structures' free energies by 0.3 kJ/mol on average (0.4% of a typical barrier), and by at most 3.", "separate_reactants": {"about": "The zero of every level is the cluster alone at 1 mol/L, and the etchant together with its waters at 1 mol/L, each in the continuum.", "cluster": {"centre": "Ge3", "centre's_charge": 0.45, "centre's_neighbours": [{"atoms": "Ge3–Ge6", "group": "GeH₃, which leaves", "length_ang": 2.45, "bond_order": 0.95, "charge": 0.25}, {"atoms": "Ge3–O2", "group": "O(Ge)", "length_ang": 1.835, "bond_order": 0.74, "charge": -0.94, "hydrogen_bonds_accepted": 0, "angle_from_the_leaving_atom": 108}, {"atoms": "Ge3–Ge4", "group": "GeH₃", "length_ang": 2.442, "bond_order": 0.96, "charge": 0.28, "angle_from_the_leaving_atom": 113}, {"atoms": "Ge3–Ge5", "group": "GeH₃", "length_ang": 2.449, "bond_order": 0.95, "charge": 0.25, "angle_from_the_leaving_atom": 112}], "highest_filled_eV": -8.904, "lowest_empty_eV": 1.01}, "etchant_with_its_waters": {"molecules": "H₂O₂ + 3 H₂O", "highest_filled_eV": -10.452}}, "mechanism": "oxidation in one step", "lowest_path_found": [{"point": "the reactants' complex", "molecules": "Ge₅H₁₂O + H₂O₂ + 3 H₂O", "free_energy_at_25_C_kJ_per_mol": {"ωB97M-V": 17.9, "PBE0-D3(BJ)": 15.9, "r²SCAN-D4": 14.6, "LC-ωPBE-D3(BJ)": 18.1, "ωB97M-V in C-PCM": 33.2}, "energy_without_thermal_terms_by_ωB97M-V_kJ_per_mol": -46.8, "centre": "Ge3", "centre's_charge": 0.42, "centre's_neighbours": [{"atoms": "Ge3–Ge6", "group": "GeH₃, which leaves", "length_ang": 2.444, "bond_order": 0.97, "charge": 0.28}, {"atoms": "Ge3–O2", "group": "O(Ge)", "length_ang": 1.863, "bond_order": 0.69, "charge": -0.87, "hydrogen_bonds_accepted": 2, "angle_from_the_leaving_atom": 103}, {"atoms": "Ge3–Ge4", "group": "GeH₃", "length_ang": 2.447, "bond_order": 0.96, "charge": 0.27, "angle_from_the_leaving_atom": 113}, {"atoms": "Ge3–Ge5", "group": "GeH₃", "length_ang": 2.446, "bond_order": 0.96, "charge": 0.28, "angle_from_the_leaving_atom": 113}]}, {"point": "saddle 1", "what": "Between the two ends of its descents, Ge3–O8 forms, Ge6–O8 forms, Ge3–Ge6 breaks and O7–O8 breaks.", "unstable_mode_per_cm": "498i", "that_mode_mostly_changes": ["O7–O8", "Ge6–O8", "Ge3–O8"], "free_energy_at_25_C_kJ_per_mol": {"ωB97M-V": 148.4, "PBE0-D3(BJ)": 141.1, "r²SCAN-D4": 109.5, "LC-ωPBE-D3(BJ)": 172.0, "ωB97M-V in C-PCM": 152.4}, "energy_without_thermal_terms_by_ωB97M-V_kJ_per_mol": 93.2, "centre": "Ge3", "centre's_charge": 0.55, "centre's_neighbours": [{"atoms": "Ge3–Ge6", "group": "GeH₃(O), which leaves", "length_ang": 2.552, "bond_order": 0.74, "charge": 0.29}, {"atoms": "Ge3–O2", "group": "O(Ge)", "length_ang": 1.904, "bond_order": 0.59, "charge": -0.98, "hydrogen_bonds_accepted": 0, "angle_from_the_leaving_atom": 96}, {"atoms": "Ge3–Ge4", "group": "GeH₃", "length_ang": 2.448, "bond_order": 0.94, "charge": 0.24, "angle_from_the_leaving_atom": 112}, {"atoms": "Ge3–Ge5", "group": "GeH₃", "length_ang": 2.438, "bond_order": 0.95, "charge": 0.26, "angle_from_the_leaving_atom": 126}, {"atoms": "Ge3–O8", "group": "O(Ge)(O)", "length_ang": 2.114, "bond_order": 0.36, "charge": -0.51, "hydrogen_bonds_accepted": 1, "angle_from_the_leaving_atom": 63}], "other_changing_bonds": [{"atoms": "Ge6–O8", "length_ang": 2.47, "bond_order": 0.2}, {"atoms": "O7–O8", "length_ang": 1.661, "bond_order": 0.72}], "other_imaginary_modes_counted_as_real_per_cm": ["17i"]}, {"point": "the products' complex", "molecules": "Ge₅H₁₂O₂ + 4 H₂O", "free_energy_at_25_C_kJ_per_mol": {"ωB97M-V": -352.0, "PBE0-D3(BJ)": -336.1, "r²SCAN-D4": -345.9, "LC-ωPBE-D3(BJ)": -350.8, "ωB97M-V in C-PCM": -334.9}, "energy_without_thermal_terms_by_ωB97M-V_kJ_per_mol": -416.2, "centre": "Ge3", "centre's_charge": 0.88, "centre's_neighbours": [{"atoms": "Ge3–Ge6", "group": "GeH₃(O), which leaves", "length_ang": 3.287, "bond_order": 0, "charge": 0.8}, {"atoms": "Ge3–O2", "group": "O(Ge)", "length_ang": 1.82, "bond_order": 0.74, "charge": -0.9, "hydrogen_bonds_accepted": 1}, {"atoms": "Ge3–Ge4", "group": "GeH₃", "length_ang": 2.455, "bond_order": 0.92, "charge": 0.26}, {"atoms": "Ge3–Ge5", "group": "GeH₃", "length_ang": 2.444, "bond_order": 0.94, "charge": 0.27}, {"atoms": "Ge3–O8", "group": "O(Ge)", "length_ang": 1.831, "bond_order": 0.71, "charge": -0.89, "hydrogen_bonds_accepted": 2}]}], "barrier": {"at_25_C_kJ_per_mol": {"ωB97M-V": 148.4, "PBE0-D3(BJ)": 141.1, "r²SCAN-D4": 109.5, "LC-ωPBE-D3(BJ)": 172.0, "ωB97M-V in C-PCM": 152.4}, "range_over_the_methods_kJ_per_mol": 62.5, "that_range_as_percent_of_ωB97M-V's_barrier": 42, "by_ωB97M-V_it_runs": "from the separate reactants to saddle 1", "its_parts_by_ωB97M-V_kJ_per_mol": {"energy_in_a_vacuum": 55.7, "the_continuum": 37.5, "zero_point_energy": 0.0, "thermal_enthalpy": 0.3, "minus_T_times_entropy": 55.0}, "the_same_rise_by_the_structures'_B3LYP-D4_kJ_per_mol": 139.9}, "rates": [{"celsius": 25, "barrier_by_ωB97M-V_kJ_per_mol": 148.4, "log10_of_the_rate_per_second_with_1_mol_per_L_of_etchant": {"ωB97M-V": -13.2, "PBE0-D3(BJ)": -11.9, "r²SCAN-D4": -6.4, "LC-ωPBE-D3(BJ)": -17.3, "ωB97M-V in C-PCM": -13.9}, "log10_of_the_dilute_rate_constant_from_the_separate_reactants_by_ωB97M-V_L_per_mol_s": -13.2}, {"celsius": 80, "barrier_by_ωB97M-V_kJ_per_mol": 158.9, "log10_of_the_rate_per_second_with_1_mol_per_L_of_etchant": {"ωB97M-V": -10.6, "PBE0-D3(BJ)": -9.5, "r²SCAN-D4": -4.9, "LC-ωPBE-D3(BJ)": -14.1, "ωB97M-V in C-PCM": -11.2}}], "another_path": {"mechanism": "oxidation in several steps", "points": ["the reactants' complex", {"point": "saddle 2", "what": "Between the two ends of its descents, Ge3–O7 forms, H24 moves from O7 to O9, H26 moves from O9 to O11 and H30 moves from O11 to O10.", "unstable_mode_per_cm": "422i", "that_mode_mostly_changes": ["O11–H30", "O10–H30"], "free_energy_at_25_C_kJ_per_mol": {"ωB97M-V": 111.1, "PBE0-D3(BJ)": 105.8, "r²SCAN-D4": 93.4, "LC-ωPBE-D3(BJ)": 112.2, "ωB97M-V in C-PCM": 115.6}, "energy_without_thermal_terms_by_ωB97M-V_kJ_per_mol": 58.7, "note": "By ωB97M-V, with the thermal terms, it lies under a neighbouring minimum, and so is no barrier from that side.", "centre": "Ge3", "centre's_charge": 0.46, "centre's_neighbours": [{"atoms": "Ge3–Ge6", "group": "GeH₃, which leaves", "length_ang": 2.44, "bond_order": 0.96, "charge": 0.28}, {"atoms": "Ge3–O2", "group": "O(Ge)", "length_ang": 1.897, "bond_order": 0.61, "charge": -0.98, "hydrogen_bonds_accepted": 0, "angle_from_the_leaving_atom": 97}, {"atoms": "Ge3–Ge4", "group": "GeH₃", "length_ang": 2.444, "bond_order": 0.95, "charge": 0.25, "angle_from_the_leaving_atom": 118}, {"atoms": "Ge3–Ge5", "group": "GeH₃", "length_ang": 2.446, "bond_order": 0.94, "charge": 0.26, "angle_from_the_leaving_atom": 117}, {"atoms": "Ge3–O7", "group": "O(O)", "length_ang": 2.517, "bond_order": 0.16, "charge": -0.58, "hydrogen_bonds_accepted": 1, "angle_from_the_leaving_atom": 83}], "other_changing_bonds": [{"atoms": "O7–H24", "length_ang": 1.531, "bond_order": 0.2}, {"atoms": "O9–H24", "length_ang": 1.032, "bond_order": 0.66}, {"atoms": "O9–H26", "length_ang": 1.547, "bond_order": 0.19}, {"atoms": "O10–H30", "length_ang": 1.163, "bond_order": 0.46}, {"atoms": "O11–H26", "length_ang": 1.026, "bond_order": 0.66}, {"atoms": "O11–H30", "length_ang": 1.261, "bond_order": 0.37}]}, {"point": "intermediate 1", "what": "an adduct", "molecules": "Ge₅H₁₃O₃⁻ + H₃O⁺ + 2 H₂O", "free_energy_at_25_C_kJ_per_mol": {"ωB97M-V": 112.0, "PBE0-D3(BJ)": 108.5, "r²SCAN-D4": 96.9, "LC-ωPBE-D3(BJ)": 114.3, "ωB97M-V in C-PCM": 116.7}, "energy_without_thermal_terms_by_ωB97M-V_kJ_per_mol": 56.7, "centre": "Ge3", "centre's_charge": 0.46, "centre's_neighbours": [{"atoms": "Ge3–Ge6", "group": "GeH₃, which leaves", "length_ang": 2.44, "bond_order": 0.96, "charge": 0.28}, {"atoms": "Ge3–O2", "group": "O(Ge)", "length_ang": 1.895, "bond_order": 0.62, "charge": -0.98, "hydrogen_bonds_accepted": 0, "angle_from_the_leaving_atom": 97}, {"atoms": "Ge3–Ge4", "group": "GeH₃", "length_ang": 2.446, "bond_order": 0.94, "charge": 0.26, "angle_from_the_leaving_atom": 117}, {"atoms": "Ge3–Ge5", "group": "GeH₃", "length_ang": 2.444, "bond_order": 0.95, "charge": 0.25, "angle_from_the_leaving_atom": 117}, {"atoms": "Ge3–O7", "group": "O(O)", "length_ang": 2.527, "bond_order": 0.16, "charge": -0.58, "hydrogen_bonds_accepted": 1, "angle_from_the_leaving_atom": 83}]}, {"point": "saddle 3", "what": "Between the two ends of its descents, Ge6–O8 forms, Ge3–Ge6 breaks and O7–O8 breaks.", "unstable_mode_per_cm": "482i", "that_mode_mostly_changes": ["O7–O8", "Ge6–O8"], "free_energy_at_25_C_kJ_per_mol": {"ωB97M-V": 150.4, "PBE0-D3(BJ)": 142.9, "r²SCAN-D4": 114.8, "LC-ωPBE-D3(BJ)": 173.2, "ωB97M-V in C-PCM": 154.7}, "energy_without_thermal_terms_by_ωB97M-V_kJ_per_mol": 95.9, "centre": "Ge3", "centre's_charge": 0.57, "centre's_neighbours": [{"atoms": "Ge3–Ge6", "group": "GeH₃(O), which leaves", "length_ang": 2.552, "bond_order": 0.74, "charge": 0.29}, {"atoms": "Ge3–O2", "group": "O(Ge)", "length_ang": 1.912, "bond_order": 0.58, "charge": -0.99, "hydrogen_bonds_accepted": 0, "angle_from_the_leaving_atom": 95}, {"atoms": "Ge3–Ge4", "group": "GeH₃", "length_ang": 2.447, "bond_order": 0.94, "charge": 0.23, "angle_from_the_leaving_atom": 117}, {"atoms": "Ge3–Ge5", "group": "GeH₃", "length_ang": 2.439, "bond_order": 0.95, "charge": 0.26, "angle_from_the_leaving_atom": 119}, {"atoms": "Ge3–O8", "group": "O(Ge)(O)", "length_ang": 2.073, "bond_order": 0.39, "charge": -0.54, "hydrogen_bonds_accepted": 0, "angle_from_the_leaving_atom": 63}], "other_changing_bonds": [{"atoms": "Ge6–O8", "length_ang": 2.454, "bond_order": 0.2}, {"atoms": "O7–O8", "length_ang": 1.651, "bond_order": 0.73}]}, "the products' complex"], "barrier_at_25_C_kJ_per_mol": {"ωB97M-V": 150.4, "PBE0-D3(BJ)": 142.9, "r²SCAN-D4": 114.8, "LC-ωPBE-D3(BJ)": 173.2, "ωB97M-V in C-PCM": 154.7}}, "rival_saddles": [{"between_the_same_states_as": "saddle 1", "point": "saddle 4", "what": "Between the two ends of its descents, Ge3–O8 forms, Ge6–O8 forms, Ge3–Ge6 breaks, O7–O8 breaks, H25 moves from O8 to O10, H26 moves from O9 to O7 and H29 moves from O10 to O9.", "unstable_mode_per_cm": "550i", "that_mode_mostly_changes": ["O7–O8", "Ge6–O8", "Ge3–O8"], "free_energy_at_25_C_kJ_per_mol": {"ωB97M-V": 164.6, "PBE0-D3(BJ)": 140.7, "r²SCAN-D4": 97.8, "LC-ωPBE-D3(BJ)": 193.6, "ωB97M-V in C-PCM": 166.6}, "energy_without_thermal_terms_by_ωB97M-V_kJ_per_mol": 105.8, "centre": "Ge3", "centre's_charge": 0.51, "centre's_neighbours": [{"atoms": "Ge3–Ge6", "group": "GeH₃(O), which leaves", "length_ang": 2.616, "bond_order": 0.65, "charge": 0.38}, {"atoms": "Ge3–O2", "group": "O(Ge)", "length_ang": 1.845, "bond_order": 0.69, "charge": -0.91, "hydrogen_bonds_accepted": 1, "angle_from_the_leaving_atom": 97}, {"atoms": "Ge3–Ge4", "group": "GeH₃", "length_ang": 2.467, "bond_order": 0.93, "charge": 0.27, "angle_from_the_leaving_atom": 97}, {"atoms": "Ge3–Ge5", "group": "GeH₃", "length_ang": 2.441, "bond_order": 0.95, "charge": 0.29, "angle_from_the_leaving_atom": 138}, {"atoms": "Ge3–O8", "group": "OH(Ge)(O)", "length_ang": 2.423, "bond_order": 0.24, "charge": -0.44, "hydrogen_bonds_accepted": 0, "angle_from_the_leaving_atom": 55}], "other_changing_bonds": [{"atoms": "Ge6–O8", "length_ang": 2.313, "bond_order": 0.26}, {"atoms": "O7–O8", "length_ang": 1.773, "bond_order": 0.66}, {"atoms": "O8–H25", "length_ang": 1.02, "bond_order": 0.67}]}], "net_reaction": {"about": "That bond's reaction with the neutral reagent, between separate molecules in the continuum with no explicit water, each at 1 mol/L but for water, which is pure. The path's own products may differ from these, as by taking up water. Against eight measured equilibria, ωB97M-V's net reactions are 28 kJ/mol (109%) too favourable for the four in which HF replaces a borate's OH, and 6 (47%) off on average for the rest.", "smiles": "OO + [GeH3][O][Ge]([GeH3])([GeH3])[GeH3] >> O + [GeH3][O][Ge]([GeH3])([GeH3])[O][GeH3]", "free_energy_at_25_C_kJ_per_mol": {"ωB97M-V": -365.9, "PBE0-D3(BJ)": -347.7, "r²SCAN-D4": -359.0, "LC-ωPBE-D3(BJ)": -363.3, "ωB97M-V in C-PCM": -361.8}, "energy_without_thermal_terms_by_ωB97M-V_kJ_per_mol": -379.5}, "other_saddles_or_held_points": {"about": "These are the structures' own B3LYP-D4 energies, with no thermal terms, above the reactants' complex. None is on the paths above.", "list": [{"between": ["the products' complex", "a side reaction's product"], "is_a_saddle": true, "energy_kJ_per_mol": 112.4, "changing_bonds_ang": ["O–Ge 2.23", "Ge–Ge 2.58", "Ge–O 2.52", "O–O 1.71"]}]}, "starts_in_the_search": 14387, "doubts": ["Some of these results are doubtful; see the notes after them."], "series": ["Ge–GeH₃, with GeH₃ or OGeH₃ on the centre, in which what changes is the number of OGeH₃ groups on the centre", "Ge(OGeH₃)(GeH₃)₂–GeH₃ with each etchant"], "structures_ang": {"the separate cluster": ["Ge 2.387 -1.507 -0.501", "O 1.353 -0.585 0.665", "Ge -0.249 0.225 0.286", "Ge -0.897 1.212 2.424", "Ge -1.813 -1.510 -0.451", "Ge 0.155 1.908 -1.448", "H 3.630 -1.904 0.311", "H 1.597 -2.738 -0.983", "H 2.737 -0.577 -1.678", "H -2.254 1.930 2.282", "H 0.157 2.238 2.891", "H -1.028 0.118 3.505", "H -3.243 -0.932 -0.512", "H -1.806 -2.697 0.536", "H -1.444 -2.039 -1.852", "H -1.063 2.850 -1.552", "H 0.382 1.256 -2.827", "H 1.399 2.751 -1.096"], "the reactants' complex": ["Ge 2.021 0.344 -1.866", "O 0.752 0.160 -0.556", "Ge 0.956 0.719 1.209", "Ge 2.726 -0.674 2.165", "Ge 1.494 3.104 1.139", "Ge -1.238 0.250 2.177", "O -1.461 0.312 -2.889", "O -1.614 0.857 -1.561", "O -0.055 -2.467 -0.466", "O -3.780 -0.628 -0.593", "O -2.146 -2.224 -2.247", "H 1.769 1.701 -2.539", "H 1.777 -0.841 -2.808", "H 3.390 0.285 -1.171", "H 2.513 -2.144 1.753", "H 2.675 -0.574 3.704", "H 4.120 -0.221 1.689", "H 1.652 3.634 2.578", "H 2.813 3.337 0.374", "H 0.366 3.887 0.437", "H -1.669 -1.197 1.858", "H -1.164 0.420 3.708", "H -2.301 1.218 1.621", "H -1.698 -0.650 -2.753", "H -0.738 0.624 -1.132", "H -0.459 -2.558 0.411", "H 0.254 -1.527 -0.491", "H -3.661 -0.831 0.347", "H -3.036 -0.021 -0.811", "H -1.398 -2.400 -1.624", "H -2.860 -1.893 -1.661"], "saddle 1": ["Ge 1.534 2.278 -3.331", "O 1.405 2.250 -1.538", "Ge 0.759 0.824 -0.453", "Ge 2.039 -1.097 -1.268", "Ge 1.485 1.827 1.647", "Ge -1.616 0.858 -1.386", "O -0.297 -1.644 1.565", "O -0.659 -0.425 0.496", "O -2.216 -1.478 3.292", "O -2.082 1.065 2.392", "O -0.584 -3.637 -0.084", "H 0.990 0.949 -3.897", "H 0.709 3.473 -3.851", "H 3.024 2.453 -3.689", "H 3.232 -0.658 -2.145", "H 2.592 -1.928 -0.089", "H 1.148 -2.036 -2.115", "H 0.568 3.007 2.042", "H 2.925 2.374 1.526", "H 1.452 0.800 2.798", "H -1.533 2.052 -2.376", "H -1.893 -0.408 -2.223", "H -2.829 1.132 -0.478", "H -0.407 -2.444 0.950", "H -1.086 -1.644 2.216", "H -2.338 -0.507 3.135", "H -0.122 -4.440 0.206", "H -1.542 0.653 1.673", "H -3.049 -1.894 3.021", "H -1.462 1.628 2.881", "H -0.147 -3.386 -0.916"], "the products' complex": ["Ge 1.785 1.774 -2.303", "O 0.711 0.377 -1.840", "Ge -0.807 0.397 -0.836", "Ge -2.249 2.266 -1.509", "Ge -1.654 -1.894 -0.920", "Ge 0.279 2.226 1.669", "O -1.646 -0.933 2.686", "O -0.197 0.652 0.871", "O 0.284 -3.007 2.791", "O 1.771 -1.289 1.293", "O 2.082 -1.927 -1.412", "H 0.908 3.036 -2.337", "H 2.337 1.401 -3.687", "H 2.894 1.867 -1.243", "H -3.673 1.983 -0.998", "H -1.743 3.591 -0.912", "H -2.261 2.357 -3.045", "H -3.101 -1.921 -0.397", "H -0.774 -2.827 -0.074", "H -1.637 -2.357 -2.390", "H 1.187 1.793 2.828", "H 1.012 3.078 0.624", "H -1.016 2.896 2.154", "H 1.504 -2.662 -1.665", "H 1.099 -0.578 1.177", "H 0.719 -3.090 3.653", "H -1.038 -1.696 2.796", "H 1.931 -1.607 0.375", "H 0.894 -2.443 2.248", "H 1.572 -1.110 -1.648", "H -1.173 -0.354 2.050"], "saddle 2": ["Ge 2.830 1.180 3.515", "O 1.074 0.926 3.228", "Ge 0.262 0.478 1.573", "Ge 1.329 -1.665 1.080", "Ge 0.895 2.376 0.166", "Ge -2.040 0.431 2.381", "O -0.842 -0.003 -0.638", "O -1.830 -1.074 -0.569", "O 0.780 -0.668 -2.508", "O -2.811 -1.380 -2.917", "O -0.912 -1.083 -4.388", "H 3.209 0.365 4.768", "H 3.618 0.691 2.281", "H 3.074 2.684 3.753", "H 2.518 -1.508 0.109", "H 0.338 -2.665 0.437", "H 1.863 -2.321 2.376", "H 1.939 3.254 0.896", "H -0.325 3.269 -0.151", "H 1.517 1.935 -1.177", "H -2.555 -1.011 2.587", "H -3.002 1.148 1.412", "H -2.121 1.147 3.750", "H 0.146 -0.401 -1.738", "H -1.317 -1.852 -0.281", "H -0.168 -0.868 -3.715", "H 1.392 0.077 -2.601", "H -3.479 -0.685 -3.048", "H -2.435 -1.264 -1.967", "H -1.934 -1.212 -3.661", "H -1.013 -0.300 -4.953"], "intermediate 1": ["Ge 3.931 0.962 2.348", "O 2.157 0.961 2.636", "Ge 0.820 0.546 1.358", "Ge 1.176 2.271 -0.338", "Ge 1.431 -1.734 0.727", "Ge -1.097 0.829 2.842", "O -0.977 0.111 -0.364", "O -2.007 -0.805 0.114", "O -3.759 -0.958 -1.674", "O -0.156 -0.856 -2.612", "O -2.483 -0.988 -3.793", "H 4.581 0.180 3.507", "H 4.221 0.282 0.993", "H 4.423 2.424 2.337", "H 2.502 3.021 -0.067", "H 0.038 3.316 -0.323", "H 1.255 1.684 -1.764", "H 2.230 -1.772 -0.593", "H 0.179 -2.625 0.531", "H 2.296 -2.400 1.823", "H -1.666 -0.524 3.319", "H -2.238 1.615 2.163", "H -0.661 1.615 4.101", "H -4.300 -0.150 -1.627", "H -1.538 -1.652 0.246", "H -3.247 -0.973 -2.623", "H -3.031 -0.904 -0.917", "H -0.457 -0.476 -1.709", "H 0.480 -0.211 -2.956", "H -1.537 -0.947 -3.438", "H -2.567 -1.842 -4.247"], "saddle 3": ["Ge 1.578 2.266 -3.299", "O 1.457 2.188 -1.507", "Ge 0.818 0.713 -0.473", "Ge 2.161 -1.142 -1.335", "Ge 1.413 1.675 1.687", "Ge -1.593 0.894 -1.291", "O -0.194 -1.772 1.460", "O -0.555 -0.601 0.354", "O -2.093 -1.335 3.127", "O -2.408 1.336 2.682", "O -0.494 -3.800 -0.150", "H 1.032 0.954 -3.901", "H 0.752 3.475 -3.783", "H 3.067 2.450 -3.660", "H 2.746 -1.972 -0.171", "H 1.291 -2.099 -2.184", "H 3.338 -0.663 -2.217", "H 0.366 2.733 2.113", "H 2.789 2.377 1.650", "H 1.453 0.596 2.791", "H -1.486 2.020 -2.357", "H -2.199 -0.329 -2.009", "H -2.620 1.404 -0.252", "H -0.337 -2.601 0.895", "H -0.979 -1.671 2.113", "H -2.259 -0.365 2.995", "H -0.062 -4.615 0.153", "H -2.474 1.423 1.715", "H -2.928 -1.774 2.903", "H -1.574 1.783 2.902", "H -0.007 -3.545 -0.952"], "saddle 4": ["Ge 1.521 1.541 -3.022", "O 0.786 0.312 -1.902", "Ge -0.538 0.515 -0.634", "Ge -2.192 2.210 -1.325", "Ge -1.478 -1.737 -0.663", "Ge 0.809 2.024 1.024", "O -1.246 -0.517 3.180", "O -0.505 0.275 1.777", "O -0.621 -3.148 2.774", "O 1.433 -1.502 1.813", "O 2.455 -1.508 -0.752", "H 2.943 1.827 -2.515", "H 0.631 2.794 -2.999", "H 1.536 0.864 -4.404", "H -1.644 3.640 -1.169", "H -2.577 1.963 -2.797", "H -3.438 2.042 -0.433", "H -2.085 -1.982 -2.061", "H -2.589 -1.857 0.396", "H -0.396 -2.799 -0.400", "H 1.962 1.512 1.901", "H 1.447 2.778 -0.181", "H -0.107 3.010 1.765", "H 1.902 -0.837 -1.230", "H 0.250 -0.411 1.780", "H -0.953 -2.224 2.918", "H -1.169 -3.499 2.057", "H 1.785 -1.585 0.893", "H 0.892 -2.300 1.994", "H 3.344 -1.124 -0.723", "H -2.156 -0.279 2.936"]}, "notes_on_the_results": {"doubts": ["By r²SCAN-D4, saddle 4 is lower than saddle 1, so its own lowest path would cross that one."]}, "run_times": ["search by a learned potential (OrbMol-v2) plus a model of solvation, 3 runs (31 atoms): 466 to 609 s each on 32 vCPUs (AMD EPYC).", "convergence of saddles, with the descents to their ends, by B3LYP-D4 in C-PCM water, in PySCF, 6 runs (31 atoms): 1,984 to 5,589 s each on 16 vCPUs (AMD EPYC, Intel Xeon).", "relaxation of the lowest candidates by B3LYP-D4 in C-PCM water, in PySCF, 4 runs (31 atoms): 223 to 1,016 s each on 16 vCPUs (AMD EPYC, Intel Xeon).", "vibrations by B3LYP-D4 in C-PCM water, in PySCF, 9 runs (31 atoms): 1,251 to 2,030 s each on 32 vCPUs (AMD EPYC, Intel Xeon).", "def2-TZVPD single points in PySCF, in four functionals in SMD water, and in ωB97M-V also in C-PCM and a vacuum, 9 runs (31 atoms): 1,026 to 1,690 s each on 8 vCPUs (AMD EPYC, Intel Xeon).", "search by a learned potential (OrbMol-v2) plus a model of solvation, 4 runs (13 to 19 atoms): 121 to 279 s each on 16 vCPUs (AMD EPYC).", "relaxation of the lowest candidates by B3LYP-D4 in C-PCM water, in PySCF, 2 runs (18 to 19 atoms): 352 to 475 s each on 8 vCPUs (AMD EPYC, Intel Xeon).", "vibrations by B3LYP-D4 in C-PCM water, in PySCF, 2 runs (18 to 19 atoms): 537 to 982 s each on 16 vCPUs (AMD EPYC).", "relaxation of the lowest candidates by B3LYP-D4 in C-PCM water, in PySCF, 3 runs (3 to 13 atoms): 17 to 130 s each on 4 vCPUs (AMD EPYC).", "vibrations by B3LYP-D4 in C-PCM water, in PySCF, 3 runs (3 to 13 atoms): 7 to 184 s each on 4 vCPUs (AMD EPYC, Intel Xeon).", "search by a learned potential (OrbMol-v2) plus a model of solvation, 2 runs (3 to 4 atoms): 10 to 60 s each on 4 vCPUs (AMD EPYC).", "def2-TZVPD single points in PySCF, in four functionals in SMD water, and in ωB97M-V also in C-PCM and a vacuum, 5 runs (3 to 19 atoms): 18 to 610 s each on 4 vCPUs (AMD EPYC, Intel Xeon)."]}